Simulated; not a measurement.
{"formula": "LiAlS3O6Cl4", "space_group": "Pnma", "property": "refractive index and optical absorption", "method": {"name": "r²SCAN+rVV10 by independent particles, moved to HSE06's gap, without excitons, local fields, phonons or spin–orbit coupling", "program": "dft", "known_error": "In our tests on 54 crystals with direct gaps over 1.2 eV, it missed the refractive index measured below the gap by 3% on average, while Abbe numbers were about a quarter too high, and absorption near the edge was often only half the measured."}, "notes": ["Local fields would lower the index and the absorption most for light polarised perpendicular to its chains.", "Coordinates of k are in the reciprocal axes of the conventional cell.", "The remaining notes are on the crystal's structure and ground state.", "The gap in r²SCAN+rVV10 is typically 20 to 30% too narrow, by our tests."], "structure": {"cell": {"a": 9.382, "b": 9.806, "c": 12.847}, "sites": [["Li", "4c", 0.1221, 0.25, 0.2443], ["Al", "4c", 0.2302, 0.25, 0.6329], ["S", "4c", 0.3701, 0.25, 0.0605], ["S", "8d", 0.13, 0.5396, 0.8659], ["Cl", "4c", 0.2723, 0.25, 0.7968], ["Cl", "4c", 0.4284, 0.25, 0.5471], ["Cl", "8d", 0.1118, 0.072, 0.5917], ["O", "4c", 0.2282, 0.25, 0.104], ["O", "4c", 0.4863, 0.25, 0.1336], ["O", "8d", 0.0074, 0.0794, 0.1747], ["O", "8d", 0.2475, 0.1056, 0.3206]], "relaxed_in": "r²SCAN+rVV10", "starting_structure": "a measured one from the Crystallography Open Database"}, "values": {"refractive_index_at_long_wavelengths": 1.69, "electronic_permittivity": 2.85, "refractive_index_at_589_nm": 1.72, "refractive_index_at_589_nm_by_polarisation": {"along a": 1.81, "along b": 1.71, "along c": 1.65}, "birefringence_at_long_wavelengths": 0.15, "birefringence_at_589_nm": 0.158, "abbe_number": 25, "onset_of_direct_absorption_at_1_per_μm_eV": 4.11, "onset_above_band_gap_eV": 0.02, "onset_of_direct_absorption_at_10_per_μm_eV": 4.19, "direct_absorption_at_589_nm_per_μm": 0, "efficiency_of_an_ideal_solar_cell_0.5_μm_thick_by_direct_absorption_percent": 0.0}, "ground_state": {"method": "r²SCAN+rVV10", "program": "dft", "energy_above_hull_meV_per_atom": 90, "magnetic_order": "none"}, "notes_on_the_results": {"notes": ["Every transition is moved up by 1.07 eV, which makes the least direct gap 4.09 eV, as in HSE06. That is also its band gap.", "The transition across r²SCAN+rVV10's least direct gap, at a point near k = (0, 0.17, 0), is weak: its Kane energy 2|p|²/m is 0.04 eV, as a mean over polarisations (0.05 along a, 0.00 along b and 0.07 along c). That is summed over the 2 transitions within about 0.03 eV of the lowest. The first transition at that point whose mean Kane energy is 1 eV or more lies 2.12 eV higher. But absorption is strong just above that gap, so the transition across the least direct gap doesn't describe the edge.", "Up to 11 eV, the mean ε₂, smoothed by 0.1 eV, has peaks of 1.6 at 4.7 eV, 0.80 at 5.8 eV, 2.5 at 6.7 eV and 3.8 at 10.5 eV.", "The onsets share the error of HSE06's gap. In our tests on crystals other than halides to which it gave 4 to 6 eV, HSE06 missed 14 measured band gaps by 0.4 eV on average, nearly always too narrow, and 28 edges of absorption by as much, either way.", "The remaining notes are on the crystal's structure and ground state.", "Its volume ends 8% smaller than in the measured structure from which it began. The calculation leaves out thermal and zero-point expansion."]}, "run_times": {"this_property": ["HSE06 single point with band energies (60 atoms, 4 k-points, bands at 8 k-points): 53 s on 32 vCPUs (AMD EPYC).", "r²SCAN+rVV10 single point with independent-particle optics (60 atoms, 3×3×3 k-mesh, 403 bands, k·p interpolation between the k-points): 69 s on 16 vCPUs (AMD EPYC).", "r²SCAN+rVV10 single point with independent-particle optics (60 atoms, 3×3×3 k-mesh, 1 k-point for the optics, 106 empty bands): 65 s on 16 vCPUs (AMD EPYC).", "Together these used 64 vCPU-minutes."]}}